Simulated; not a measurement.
{"formula": "La9Sb5O5", "space_group": "P4/n", "property": "relaxed structure and formation energy", "method": {"name": "r²SCAN+rVV10", "program": "dft", "known_error": "On compounds with a large volume per atom in our tests, it missed measured formation enthalpies by 0.06 eV per atom and volumes by 1.7% on average. Its competing phases and elements may have used any of our builds. Put on one zero, their energies agreed within 0.13 meV per atom in nine of ten, but about one magnetic run in fifty ended in another state."}, "notes": ["A learned potential took the relaxation's first steps, and DFT finished it. No distortion of lower symmetry was looked for, except any that an order of spins or orbitals brings, so the crystal may be unstable against one.", "The values with spin–orbit coupling rest on a further run, with no atom moved. All the others leave it out.", "The hull is built from a list of measured and predicted phases of these elements, in the same method. Most of those were relaxed by a learned potential and then loosely by DFT, which in a few left the potential's cell as it was.", "The states at the Fermi level are averaged over about 0.1 eV.", "A label such as La1 counts that element's sites, in the structure's order.", "The formation energy is relative to double hcp La, rhombohedral Sb and O₂ molecules.", "Our list of phases has no other structure of this formula, so none was compared."], "structure": {"origin_choice": 2, "cell": {"a": 10.423, "c": 9.357}, "sites": [["La", "2c", 0.25, 0.25, 0.169], ["La", "8g", 0.0225, 0.1695, 0.5019], ["La", "8g", 0.0467, 0.6466, 0.1561], ["Sb", "2c", 0.25, 0.25, 0.8085], ["Sb", "8g", 0.0526, 0.6524, 0.7977], ["O", "2c", 0.25, 0.25, 0.4268], ["O", "8g", 0.026, 0.6287, 0.4094]], "relaxed_in": "r²SCAN+rVV10", "before_relaxation": {"source": "a measured one from the Crystallography Open Database", "space_group": "P4/n", "origin_choice": 2, "cell": {"a": 10.415, "c": 9.34}, "sites": [["La", "2c", 0.25, 0.25, 0.1659], ["La", "8g", 0.022, 0.1695, 0.5021], ["La", "8g", 0.0468, 0.6469, 0.1536], ["Sb", "2c", 0.25, 0.25, 0.8069], ["Sb", "8g", 0.0524, 0.6524, 0.7972], ["O", "2c", 0.25, 0.25, 0.432], ["O", "8g", 0.0254, 0.6299, 0.4093]]}}, "values": {"formation_energy_eV_per_atom": -2.494, "energy_above_hull_meV_per_atom": 0, "cohesive_energy_eV_per_atom": 5.98, "band_gap_eV": 0.0, "states_at_fermi_level_per_eV_per_atom": 0.34, "unenhanced_sommerfeld_coefficient_mJ_per_K2_per_mol_of_atoms": 0.79, "density_g_per_cm3": 6.34, "volume_Å3_per_atom": 26.75, "magnetic_order": "none", "formation_energy_with_spin_orbit_eV_per_atom": -2.496, "band_gap_with_spin_orbit_eV": 0.0, "states_at_fermi_level_with_spin_orbit_per_eV_per_atom": 0.34, "dimensions_of_bonding": 3, "is_polar": false, "nearest_neighbours_Å": {"La–O": 2.32, "La–Sb": 3.29}, "neighbours": {"La1": "1 O at 2.41 Å, 5 Sb (4 at 3.33 and 1 at 3.37 Å) and 4 La at 4.00 Å", "La2": "4 O at 2.32 to 2.61 Å, 4 Sb at 3.45 to 3.88 Å and 9 La at 3.56 to 4.19 Å", "La3": "1 O at 2.39 Å, 5 Sb (1 at 3.29, 2 at 3.31 and 2 at 3.35 Å) and 2 La at 3.80 and 3.90 Å", "Sb1": "5 La (4 at 3.29 and 1 at 3.37 Å) [4 more La at 3.82 Å]", "Sb2": "7 La at 3.31 to 3.53 Å [1 more La at 3.88 Å]", "O1": "5 La (1 at 2.41 and 4 at 2.61 Å) [OLa₅ square pyramid]", "O2": "4 La at 2.32 to 2.46 Å"}, "lowest_mixture_of_other_formulas": [{"formula": "La7Sb4O4", "space_group": "P4bm", "share_of_atoms": 0.947, "formation_energy_eV_per_atom": -2.519, "structure_is_by_analogy": true}, {"formula": "La2Sb", "space_group": "I4/mmm", "share_of_atoms": 0.032, "formation_energy_eV_per_atom": -1.091, "structure_is_from": "the Materials Project"}, {"formula": "LaO", "space_group": "Fm-3m", "share_of_atoms": 0.021, "formation_energy_eV_per_atom": -3.13, "structure_is_from": "the Materials Project"}], "energy_above_that_mixture_meV_per_atom": -8}, "measured": ["Measured at an unlisted temperature: a = 10.415 Å and c = 9.340 Å (Nuss et al., Zeitschrift für anorganische und allgemeine Chemie 630, 2287, 2004; COD 1536190). The relaxed volume is 0.3% larger. In the measured cell, the relaxed fractional coordinates put every atom within 0.05 Å of its measured place. One La atom's nearest O in the measured crystal lies at 2.49 Å, and in the relaxed one those two lie 2.41 Å apart. Either the calculation or the measurement may be at fault, since published coordinates are often much less sure than the cell.", "Measured: volume 26.66 Å³/atom (diffraction)."], "notes_on_the_results": {"notes": ["Through its 1 O, La1 shares corners with 4 La (La–O–La 106°). Through its 4 O, La2 shares edges with 3 La, and corners with 7 La (La–O–La 106 to 149°). Through its 1 O, La3 shares corners with 3 La (La–O–La 108 to 116°). That count leaves out Sb.", "The relaxed crystal is itself among the listed phases, one from the Materials Project, and the Materials Project or the COD lists a sample in its space group.", "No lower state came from starting with parallel spins."]}, "run_times": {"relaxation_and_ground_state": ["The learned potential PET-MAD, first guess at the structure, which DFT may not use (38 atoms): 11 s on 4 vCPUs (Intel Xeon).", "r²SCAN+rVV10 single point, 3 runs (38 atoms): from 32 s (96 k-points) to 38 s (36 k-points, spin-polarised, light settings) on 16 vCPUs, summing to 1.8 min.", "r²SCAN+rVV10 single point (38 atoms, 36 k-points, light settings): 25 s on 4 vCPUs (AMD EPYC 9R45).", "r²SCAN+rVV10 single point (38 atoms, 36 k-points, spin-polarised, light settings): 4 s on one H100 GPU.", "r²SCAN+rVV10 relaxation (38 atoms, 36 k-points, 6 steps): 48 s on 16 vCPUs (Intel Xeon).", "r²SCAN+rVV10 single point with band energies (38 atoms, 54 k-points, bands at 53 k-points): 55 s on 16 vCPUs (AMD EPYC).", "r²SCAN+rVV10 single point with density of states (38 atoms, 3×3×3 k-mesh, 6×6×6 k-mesh for the density of states): 32 s on 16 vCPUs (AMD EPYC).", "r²SCAN+rVV10+SOC single point with density of states (38 atoms, 3×3×3 k-mesh, 6×6×6 k-mesh for the density of states): 2.5 min on 16 vCPUs (AMD EPYC).", "Together these used 1.8 vCPU-hours and 4 s of an H100."]}}